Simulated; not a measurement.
{"formula": "Ni14PdPt", "space_group": "Amm2", "property": "magnetocrystalline anisotropy and orbital moments", "method": {"name": "r²SCAN with spin–orbit coupling, in the projected form, by second variation, summed by tetrahedra, without the spins' canting", "program": "dft", "known_error": "On 20 ferromagnetic metals in our tests, given their measured structures and orders, it had the measured easy direction for 16 and the anisotropy constant within a factor of two for 10, but another order can reverse its sign. r²SCAN has no unique form for spins that can tilt. On 60 random magnets with small cells, in the DFT code but with smearing, older PAW data and coarser k-meshes, the spin–orbit part in its multicollinear form, which we trust less, differed from the projected form's by a median of 21%, and had the other sign for 6."}, "notes": ["The anisotropy field is 2K/M, the magnetic hardness is √(K/μ₀M²), and the bound on the energy product is for a coercivity as large as that field.", "With so heavy an element, second variation can be a third off a self-consistent result.", "The anisotropy is for 0 K, and includes the dipolar energy. We haven't tested the orbital moments against measurements.", "An element's sites are numbered as they come in the structure.", "The remaining notes are on the crystal's structure and ground state.", "r²SCAN can give a metal moments that are too large, or that the real one lacks, and can choose the wrong order."], "structure": {"cell": {"a": 8.205, "b": 5.091, "c": 8.66}, "sites": [["Ni", "2a", 0, 0, -0.0002], ["Ni", "2a", 0, 0, 0.5], ["Ni", "4c", 0.243, 0, 0.1657], ["Ni", "4c", 0.2445, 0, 0.6656], ["Ni", "4d", 0, 0.2494, 0.7492], ["Ni", "4e", 0.5, 0.2499, 0.0863], ["Ni", "8f", 0.24, 0.2498, 0.9198], ["Pd", "2b", 0.5, 0, 0.3371], ["Pt", "2b", 0.5, 0, 0.8372]], "relaxed_in": "r²SCAN", "starting_structure": "a calculated one from the Alexandria database"}, "values": {"anisotropy_constant_MJ_per_m3": 0.53, "anisotropy_energy_meV_per_magnetic_atom": 0.043, "easy_axis": "c", "hard_axis": "b", "direction_is_clear_of_the_k_point_error": true, "anisotropy_field_T": 1.8, "magnetic_hardness_parameter": 1.11, "bound_on_the_energy_product_kJ_per_m3": 109, "spin_magnetisation_T": 0.74, "orbital_moments_μB": {"spins along c": {"Ni1": 0.049, "Ni2": 0.044, "Ni3": 0.058, "Ni4": 0.053, "Ni5": 0.051, "Ni6": 0.049, "Ni7": 0.052, "Pd": 0.012, "Pt": 0.079}, "spins along a": {"Ni1": 0.049, "Ni2": 0.047, "Ni3": 0.058, "Ni4": 0.054, "Ni5": 0.053, "Ni6": 0.035, "Ni7": 0.053, "Pd": 0.012, "Pt": 0.071}}}, "ground_state": {"method": "r²SCAN", "program": "dft", "energy_above_hull_meV_per_atom": 46, "magnetic_order": "ferromagnetic"}, "notes_on_the_results": {"notes": ["Spin–orbit coupling is added to the collinear state by second variation. In r²SCAN the spin moments within atomic spheres are Ni1 0.81, Ni2 0.80, Ni3 0.95, Ni4 0.91, Ni5 0.81, Ni6 0.76, Ni7 0.88, Pd 0.27, Pt 0.30 μB. The magnetic atoms are taken to be those of Ni1, Ni2, Ni3, Ni4, Ni5, Ni6 and Ni7.", "The easiest direction is c. Spins along a cost 0.043 meV per magnetic atom more, and along b, the hardest, 0.048. The barrier between the first two is K = 0.53 MJ/m³, to within about 0.12 from the k-points and how they are summed.", "In meV per magnetic atom, the energy along a less that along c is made of +0.047 from spin–orbit coupling in second variation with smearing, −0.004 from removing the smearing and +0.000 from the dipolar fields between the atoms (without a sample's shape). Half the change in each element's spin–orbit energy is Ni −0.013, Pd −0.006, Pt +0.048. That splits what two elements cause together equally between them, and would add up to the first part if second order were exact. Here the shares add up to +0.029, which is far from it, so they are at best a rough guide to which element causes the anisotropy.", "Orbital moments are means over a site's atoms, projected on orthogonalised (Löwdin) atomic orbitals, in second variation, and positive where parallel to the atom's spin.", "The dipolar part is summed over the spin density of the run without spin–orbit coupling. It leaves out each atom's field on itself, taking an atom to be all the points that lie nearest to it.", "In its projected form, r²SCAN sees the spin density only along the direction that is being tested, so a tilt of the spins away from that direction has no exchange field. Symmetry lets the spins cant when they lie along some of these directions. The projected form leaves out the energy of that canting, which can exceed the whole anisotropy, and reverse its sign.", "The finest k-mesh has 6,912 points. The directions' energies are summed on it by tetrahedra, which have no smearing but converge more slowly with the k-mesh. The density, the spin and orbital moments and the elements' shares have a Gaussian smearing of 0.1 eV. The PAW data and the cutoff, of 627 eV, are the defaults of the DFT code."]}, "run_times": {"this_property": ["r²SCAN single point (16 atoms, 256 k-points, spin-polarised): 1.8 min on 8 vCPUs (Intel Xeon).", "NumPy and SciPy, dipolar sum over the spin density: 7 s on 8 vCPUs (Intel Xeon).", "r²SCAN single point with force-theorem magnetic anisotropy, continued from the converged state, 2 runs (16 atoms, 256 k-points, spin-polarised): 15 min (2,048-point k-mesh for the non-self-consistent bands) and 65 min (6,912-point k-mesh for the non-self-consistent bands) on 8 vCPUs (Intel Xeon).", "Together these used 11 vCPU-hours."]}}